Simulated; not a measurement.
{"formula": "TlAgMoO4", "space_group": "P2_1/m", "property": "band gap", "method": {"name": "HSE06, without phonons or spin–orbit coupling, but for the values that name the coupling", "program": "dft", "known_error": "In our tests on 25 oxides of early transition metals to which it gave 2 to 4 eV, HSE06 missed the measured gap, mostly an edge of absorption, by 0.4 eV on average, and was usually too wide."}, "notes": ["The change that spin–orbit coupling makes to the gap is from HSE06 made self-consistent with it.", "Coordinates of k are in the reciprocal axes of the conventional cell."], "structure": {"cell": {"a": 6.652, "b": 6.205, "c": 6.653, "beta": 104.9}, "sites": [["Tl", "2e", 0.0579, 0.25, 0.2534], ["Ag", "2e", 0.591, 0.25, 0.1681], ["Mo", "2e", 0.6163, 0.25, 0.7034], ["O", "2e", 0.3526, 0.25, 0.5699], ["O", "2e", 0.7712, 0.25, 0.525], ["O", "4f", 0.3235, 0.5157, 0.1342]], "relaxed_in": "r²SCAN", "starting_structure": "a calculated one from the Alexandria database"}, "values": {"band_gap_eV": 3.59, "gap_type": "direct", "valence_top_at": "zone-boundary point k = (0.5, 0, 0)", "conduction_bottom_at": "zone-boundary point k = (0.5, 0, 0)", "least_direct_gap_eV": 3.59, "band_gap_with_spin_orbit_eV": 3.51, "least_direct_gap_with_spin_orbit_eV": 3.51}, "ground_state": {"method": "r²SCAN", "program": "dft", "energy_above_hull_meV_per_atom": 50, "band_gap_eV": 2.8, "band_gap_with_spin_orbit_eV": 2.72, "magnetic_order": "none"}, "notes_on_the_results": {"notes": ["The valence bands are as high at a point near k = (0.41, 0, 0.26), to within 0.01 eV."]}, "run_times": {"this_property": ["HSE06 single point with band energies, 2 runs (14 atoms): 18 s (18 k-points, bands at 3 k-points) and 33 s (36 k-points, bands at 7 k-points) on 16 vCPUs (Intel Xeon).", "HSE06+SOC single point with band energies (14 atoms, 18 k-points, bands at 3 k-points): 2.4 min on 16 vCPUs (Intel Xeon).", "Together these used 52 vCPU-minutes."]}}